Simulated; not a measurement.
{"formula": "La3Rh4Si2", "space_group": "C2/m", "property": "orbital make-up of the electronic states", "method": {"name": "r²SCAN, with Löwdin's projections of the states", "program": "our DFT code", "known_error": "In our tests on 61 crystals, our DFT code and VASP agreed within 0.05 eV on a centre and 1 point on a share nine times in ten, but another choice of orbitals often changes a share by 10 to 60% of itself, and typically moves a centre by 0.1 eV, or by 0.3 for an early metal's d and 0.7 for a metal's p."}, "notes": ["Our DFT code projects the states on free atoms' orbitals, made orthogonal by Löwdin's method, and our own script averages over energy, so counts and shares are approximate.", "A shell's centre is the mean energy of the middle 80% of its filled states, over all its element's atoms, and its marks are the means around their 10% and 90% points. Its count includes its share of the bonds, so a formally empty shell has one too.", "Energies are from the Fermi level, and states are counted down to −12 eV, or −17 for La 5d and Si 3p. A shell may have gaps between its marks, so its centre is a mean and needn't be a level. Weight in a distant band can pull a mark far out, and the centre too.", "Densities of states are of both spins, and are converged to about 5%, except beside narrow peaks and in dips. Those at the Fermi level are averaged over about 0.1 eV, so beside a steep edge they take in its tail.", "The rest of the states lies in shells that aren't named, such as most elements' outer s, or in no orbital, as between the atoms. Most metals' empty p shells aren't projected on, so their neighbours' counts and shares take in part of that weight.", "The d shell of La is wide enough to take in part of the neighbours' states, so its weight in the filled states and at the Fermi level can be too high.", "The f shell of La is empty in the free atom, so its count is mixed in from other states, and its weight in the filled states and at the Fermi level depends much on the projection."], "structure": {"cell": {"a": 11.221, "b": 4.168, "c": 8.778, "beta": 111.87}, "sites": [["La", "2a", 0, 0, 0], ["La", "4i", 0.3704, 0, 0.3064], ["Rh", "4i", 0.1549, 0, 0.4338], ["Rh", "4i", 0.2853, 0, 0.9251], ["Si", "4i", 0.3449, 0, 0.6907]], "relaxed_in": "r²SCAN", "starting_structure": "a calculated one from the Alexandria database"}, "values": {"filled_shells": {"La 5d": {"electrons_per_atom": 2.0, "centre_eV": -2.48, "lower_mark_eV": -5.7, "upper_mark_eV": -0.5}, "La 4f": {"electrons_per_atom": 0.2, "centre_eV": -1.96, "lower_mark_eV": -3.9, "upper_mark_eV": -0.4}, "Rh 4d": {"electrons_per_atom": 8.4, "centre_eV": -2.6, "lower_mark_eV": -4.2, "upper_mark_eV": -1.3}, "Si 3p": {"electrons_per_atom": 2.7, "centre_eV": -3.29, "lower_mark_eV": -4.9, "upper_mark_eV": -0.7}}, "states_at_the_fermi_level_per_eV_per_atom": 0.48, "mean_states_per_eV_per_atom_in_ranges_from_the_fermi_level": {"−1.5 to 0 eV": 0.67, "−0.3 to 0 eV": 0.44, "0 to 0.3 eV": 0.62, "0 to 1.5 eV": 0.73}, "shares_at_the_fermi_level_percent": {"La 5d": 36, "Rh 4d": 30, "Si 3p": 15, "La 4f": 4, "the rest": 16}, "states_at_the_fermi_level_per_eV_per_atom_of_its_element": {"La 5d": 0.52, "La 4f": 0.061, "Rh 4d": 0.33, "Si 3p": 0.32}}, "ground_state": {"method": "r²SCAN", "program": "our DFT code", "energy_above_hull_meV_per_atom": 68, "magnetic_order": "none"}, "notes_on_the_results": {"notes": ["Within 1.5 eV of the Fermi level the density of states, per eV and atom and averaged over about 0.1 eV, is highest (1.31) at the lower end of that range. Within 1.5 eV of the Fermi level it is lowest (0.42) at −0.20 eV."]}, "run_times": {"this_property": ["Our DFT code, r²SCAN single point with density of states (9 atoms, 10×10×10 k-mesh, 18×18×18 k-mesh for the density of states): 1.8 min on 16 vCPUs (AMD EPYC)."]}}